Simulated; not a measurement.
{"formula": "BaSrO2", "space_group": "R-3m", "property": "phonon spectrum", "method": {"name": "harmonic phonons by finite displacements in r²SCAN", "program": "The DFT code for the forces and phonopy 4.13 for the interpolation, with our own scripts for the force constants and sums", "known_error": "In our tests of r²SCAN on insulators without moments, the highest optical frequency at Γ, without any longitudinal shift, was typically 1.3% from the measured one (91 crystals) and the entropy at 298 K 1.2% (62), with nine in ten within about 6 and 4%, but one soft polar mode was 30% too low."}, "notes": ["The force constants are from frozen waves at 8 distinct wavevectors, on a superlattice that is at least 15 Å across.", "The LO–TO splitting is from Born charges and ε∞ found by perturbation theory with r²SCAN.", "The optical frequencies at Γ are without the shift of the longitudinal modes.", "The sums over the modes are given whether or not the crystal survives to each temperature, and leave out anharmonicity and thermal expansion.", "An instability between the calculated wavevectors could be missed, as could a weak one to a uniform strain.", "The Debye temperature is that of a Debye spectrum with the same mean frequency, and can lie far from the usual one, which rests on the sound waves.", "The dispersion's lines are in the reciprocal axes of the conventional cell, and run from Γ up to the wave that doubles the primitive cell. A point with * is interpolated, which is least sure for the lowest branches, and can make a real mode imaginary. At ζ = 0 the longitudinal modes have their shift for that direction.", "Wavevectors q are in the reciprocal axes of the conventional cell.", "The remaining notes are on the crystal's structure and ground state.", "The gap in r²SCAN is typically 20 to 30% too narrow, by our tests."], "caution": "The crystal's structure or ground state is in some doubt; see the notes after the results.", "structure": {"cell": {"a": 3.775, "c": 18.621}, "sites": [["Ba", "3a", 0, 0, 0], ["Sr", "3b", 0, 0, 0.5], ["O", "6c", 0, 0, 0.2448]], "relaxed_in": "r²SCAN", "starting_structure": "a calculated one from the Materials Project"}, "values": {"has_imaginary_modes": false, "highest_frequency_cm-1": 439, "optical_frequencies_at_gamma_cm-1": [77, 77, 157, 162, 162, 200, 243, 243, 411], "highest_longitudinal_frequency_at_gamma_cm-1": 439, "frequencies_at_zone_boundary_cm-1": {"q = (0, 0, 3/2)": [52, 52, 71, 71, 116, 145, 205, 205, 207, 207, 422, 432], "q = (0, 1/2, 1)": [70, 72, 105, 110, 158, 174, 189, 199, 242, 246, 270, 408], "q = (1/2, 0, 1/2)": [77, 91, 108, 135, 142, 172, 205, 213, 228, 266, 334, 346]}, "dispersion_cm-1": {"(ζ, 0, 0)": {"ζ = 0": [0, 0, 0, 77, 81, 157, 162, 200, 243, 243, 411, 433], "ζ = 3/8*": [70, 77, 105, 132, 149, 160, 206, 220, 224, 261, 296, 398], "ζ = 3/4": [64, 70, 89, 106, 133, 162, 183, 184, 218, 236, 377, 384], "ζ = 9/8*": [50, 60, 81, 82, 104, 162, 189, 193, 216, 228, 401, 424], "ζ = 3/2": [70, 72, 105, 110, 158, 174, 189, 199, 242, 246, 270, 408]}, "(ζ, ζ, 0)": {"ζ = 0": [0, 0, 0, 77, 81, 157, 162, 200, 243, 243, 411, 433], "ζ = 1/6*": [61, 73, 106, 115, 134, 163, 198, 211, 232, 239, 332, 411], "ζ = 1/4": [74, 98, 129, 131, 144, 155, 210, 227, 239, 250, 290, 380], "ζ = 1/3*": [78, 104, 118, 143, 152, 157, 216, 234, 235, 257, 324, 338], "ζ = 1/2": [70, 72, 105, 110, 158, 174, 189, 199, 242, 246, 270, 408]}, "(0, 0, ζ)": {"ζ = 0": [0, 0, 0, 77, 77, 162, 162, 194, 243, 243, 411, 439], "ζ = 3/8*": [19, 19, 35, 77, 77, 165, 165, 190, 241, 241, 413, 438], "ζ = 3/4*": [36, 36, 68, 75, 75, 174, 174, 177, 234, 234, 416, 436], "ζ = 9/8*": [48, 48, 73, 73, 98, 159, 189, 189, 222, 222, 420, 433], "ζ = 3/2": [52, 52, 71, 71, 116, 145, 205, 205, 207, 207, 422, 432]}}, "density_of_states": {"bin_width_cm-1": 25, "percent_of_modes": [0, 1, 8, 12, 11, 6, 12, 6, 12, 12, 3, 2, 2, 2, 3, 4, 3, 1]}, "mean_frequency_cm-1": 189, "mean_frequency_by_element_cm-1": {"Ba": 100, "Sr": 133, "O": 262}, "debye_temperature_of_the_mean_frequency_K": 363, "widest_gap_cm-1": 0, "zero_point_energy_meV_per_atom": 35.2, "vibrational_free_energy_meV_per_atom": {"50 K": 35, "100 K": 31, "200 K": 14, "298 K": -14, "600 K": -143, "1000 K": -371}, "vibrational_entropy_J_per_K_mol_atoms": {"50 K": 3.2, "100 K": 10.4, "200 K": 22.9, "298 K": 31.7, "600 K": 48.4, "1000 K": 61.0}, "isochoric_heat_capacity_J_per_K_mol_atoms": {"50 K": 6.6, "100 K": 14.5, "200 K": 21.0, "298 K": 23.0, "600 K": 24.4, "1000 K": 24.8}, "isochoric_specific_heat_at_298_K_J_per_g_K": 0.357, "mean_on_site_force_constant_N_per_m": {"Ba": 97, "Sr": 104, "O": 70}, "rms_displacement_along_one_axis_at_298_K_Å": {"Ba": 0.09, "Sr": 0.085, "O": 0.1}, "rms_displacement_along_one_axis_at_0_K_Å": {"Ba": 0.038, "Sr": 0.04, "O": 0.066}, "rms_displacement_by_axis_at_298_K_Å": {"Ba": {"c": 0.092, "perpendicular to c": 0.088}, "Sr": {"c": 0.082, "perpendicular to c": 0.086}, "O": {"c": 0.1, "perpendicular to c": 0.1}}}, "ground_state": {"method": "r²SCAN", "program": "dft", "energy_above_hull_meV_per_atom": 23, "magnetic_order": "none"}, "notes_on_the_results": {"notes": ["The zone's boundary is listed only where a wave doubles the cell. The softest mode there has 99% of its kinetic energy on Ba, and moves the atoms mostly perpendicular to c. Ba moves furthest.", "The spectrum has no gap wider than 6 cm⁻¹.", "The remaining notes are on the crystal's structure and ground state.", "Learned potentials relaxed some other structures of this formula and put them higher, and DFT didn't calculate them, so one may still be lower."]}, "run_times": {"this_property": ["r²SCAN single point, 19 runs: from 7 s (4 atoms, 256 k-points) to 22 s (8 atoms, 128 k-points) on 4 vCPUs (AMD EPYC), summing to 4.6 min.", "r²SCAN single point, 15 runs (16 atoms, 64 k-points): 9 to 13 s each on 16 vCPUs (AMD EPYC), summing to 2.6 min.", "r²SCAN DFPT permittivity and Born charges with their ground state (4 atoms, 108 k-points, further k-points of its own for the field's response): 5 s on 4 vCPUs (AMD EPYC 9R45).", "phonopy, phonon spectrum and thermal properties from given force constants (4 atoms): 2 s on 4 vCPUs (AMD EPYC).", "phonopy, phonon density of states from given force constants (4 atoms): 2 s on 4 vCPUs (AMD EPYC).", "phonopy, phonon dispersion from given force constants (4 atoms): 2 s on 4 vCPUs (AMD EPYC).", "Together these used 61 vCPU-minutes."]}}